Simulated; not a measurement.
{"material": "amorphous Si₆₂N₃₈ at 2.821 g/cm³", "family": "covalent amorphous films", "design": {"base": "Si", "second": "N", "second_percent": 38, "third": null, "third_percent": 0, "fourth": null, "fourth_percent": 0, "packing": 104}, "nominal_atomic_percent": {"N": 38.0, "Si": 62.0}, "method": "One cell of this glass, which learned potentials quenched from the melt and DFT then relaxed. One cell's values scatter about the glass's. Springs hindered gas molecules from forming while it was hot, and where there is Si they also hinder any O from bonding to C or H. The density is an input. So fast a quench leaves far more dangling bonds than a real film has, and the composition may really crystallise or unmix. VASP then calculated the cells in r²SCAN+rVV10 at one k-point, without spin. A cell counts as relaxed if no force is over 0.15 eV/Å. A learned potential proposes how the ions follow a strain or a field, and directions in which it slides are pinned. That can leave one cell's modulus a fifth too high. The moduli are Voigt's averages, an upper bound. Neighbours are counted within 0.4 Å of the sum of their covalent radii but not across four-membered rings, and their means are over the atoms other than hydrogen. The mean bond length averages each kind of bond's median, and leaves out bonds to hydrogen. The formation energy is from the elements' crystals and molecules, whose runs had their own cutoff and k-meshes, with no correction. The electrons' responses are plain r²SCAN's. The spectrum is of independent electrons on a finer mesh, with the empty bands raised by HSE06's shift. The index is at 633 nm, from ε∞ in a finite field, with that spectrum's dispersion. A defect's absorption can pull a cell's index below √ε∞.", "check_against_measurements": {"summary": "Against measurements on deposited films, at their measured densities, this method's mean error, and its root-mean-square error in a change, were: Young's modulus 15% high and 31% (9 cases, and 4 with no value); index 31% high and 76% (10 cases, and 7 with no value); dielectric constant κ 4% low and 23% (13 cases, and 1 with no value). Over amorphous materials of all sorts, they were 1% high and 2% for 50 bond lengths, and 1% high and 13% for 53 coordination numbers. The index did no better than predicting no change. No formation energy or thermal conductivity was compared.", "properties": {"Young's modulus": {"bar": "missed, with an error in a change of 31%, against a bar of 22% and 143% for predicting no change", "least_change_taken_as_resolved": "37%"}, "dielectric constant κ": {"bar": "missed, with an error in a change of 23%, against a bar of 15% and 40% for predicting no change", "least_change_taken_as_resolved": "27%"}, "mean bond length": {"bar": "missed, with an error in a change of 2.7% among films, against a bar of 2% and 22% for predicting no change", "least_change_taken_as_resolved": "4%"}, "mean coordination number": {"bar": "missed, with an error in a change of 13% (15% among films), against a bar of 10% and 69% for predicting no change", "least_change_taken_as_resolved": "17%"}}, "failed": {"refractive index": "an error in a change of 76%, against a bar of 3.5% and 18% for predicting no change"}}, "atoms_in_the_cell": {"N": 38, "Si": 62}, "density_g_per_cm3": 2.821, "youngs_modulus_gpa": 178.068, "mean_coordination": 3.62, "mean_bond_length_angstrom": 1.964, "formation_energy_ev_per_atom": -0.535, "pressure_gpa": 3.149, "bulk_modulus_gpa": 132.051, "shear_modulus_gpa": 69.817, "failures": [], "structure_from_the_learned_potential": {"cubic_cell_side_angstrom": 11.02, "positions_angstrom": {"N": [[3.767, 1.501, 7.157], [8.229, 10.419, 10.364], [6.733, 5.326, 9.923], [6.816, 8.245, 10.546], [0.656, 6.362, 10.473], [8.694, 9.062, 1.865], [5.288, 6.522, 1.076], [2.624, 7.032, 1.448], [9.754, 8.307, 10.52], [4.853, 4.131, 8.093], [1.566, 0.978, 5.374], [4.355, 8.903, 2.601], [2.729, 4.889, 9.762], [10.704, 10.667, 0.538], [1.838, 3.135, 3.608], [4.93, 3.764, 0.105], [2.82, 9.861, 6.655], [4.343, 3.332, 5.009], [7.968, 3.552, 0.187], [1.83, 9.402, 4.186], [10.859, 9.928, 8.714], [1.471, 6.08, 3.758], [1.486, 8.917, 10.771], [9.057, 1.872, 4.446], [3.257, 0.524, 10.492], [1.436, 1.86, 1.133], [2.43, 10.728, 1.891], [10.272, 3.121, 2.357], [8.293, 6.35, 0.711], [8.717, 1.083, 1.56], [10.985, 0.416, 3.113], [3.98, 0.044, 4.397], [10.905, 7.39, 1.782], [1.463, 4.629, 1.408], [4.192, 8.81, 10.916], [4.091, 1.97, 2.363], [6.327, 1.69, 4.069], [3.861, 4.773, 2.679]], "Si": [[10.354, 7.468, 5.281], [10.067, 9.885, 5.881], [3.531, 3.258, 3.454], [9.896, 3.249, 5.165], [3.097, 1.564, 8.969], [7.898, 9.964, 5.179], [6.749, 6.844, 4.215], [1.756, 3.977, 6.865], [10.871, 6.507, 3.258], [1.203, 7.472, 0.626], [8.724, 4.33, 6.848], [5.149, 4.835, 1.552], [7.784, 7.606, 7.789], [4.251, 7.114, 7.802], [0.901, 2.067, 8.302], [3.153, 9.961, 3.253], [1.3, 4.793, 10.736], [4.111, 7.809, 1.277], [10.993, 9.533, 10.342], [6.075, 3.265, 4.777], [3.955, 3.223, 6.742], [9.508, 4.518, 3.249], [8.463, 5.086, 10.522], [6.46, 3.513, 10.382], [5.076, 0.85, 3.314], [4.911, 7.738, 5.575], [0.957, 3.174, 2.114], [9.894, 4.778, 8.761], [10.929, 3.112, 10.07], [10.276, 8.534, 7.791], [8.257, 8.778, 9.754], [10.31, 0.353, 7.863], [3.588, 9.394, 8.135], [9.683, 1.562, 2.911], [9.003, 10.517, 0.926], [3.122, 0.4, 5.919], [6.416, 9.202, 6.777], [0.7, 10.732, 4.534], [5.723, 9.988, 2.135], [6.001, 5.612, 8.25], [7.628, 1.188, 5.092], [9.385, 7.683, 1.051], [2.622, 8.512, 5.524], [2.417, 5.64, 2.414], [1.412, 6.383, 5.491], [0.302, 6.611, 8.777], [8.516, 0.83, 9.386], [5.591, 10.567, 8.563], [8.399, 6.44, 5.88], [7.119, 2.691, 6.793], [5.749, 9.601, 10.735], [7.495, 8.909, 3.147], [1.122, 2.644, 5.101], [3.954, 3.713, 9.613], [6.67, 6.695, 0.113], [0.824, 0.285, 1.638], [2.923, 9.764, 10.286], [6.49, 1.729, 8.767], [9.054, 2.207, 0.162], [7.008, 4.737, 3.157], [3.045, 1.177, 1.146], [2.389, 5.755, 8.24]]}}, "structure_relaxed_by_dft": {"cubic_cell_side_angstrom": 11.02, "positions_angstrom": {"N": [[3.82, 1.408, 7.16], [8.209, 10.428, 10.383], [6.752, 5.355, 9.794], [6.794, 8.239, 10.552], [0.661, 6.37, 10.46], [8.69, 9.057, 1.863], [5.307, 6.506, 1.062], [2.634, 7.009, 1.428], [9.753, 8.316, 10.519], [4.84, 4.068, 8.08], [1.59, 1.012, 5.343], [4.342, 8.884, 2.583], [2.744, 4.882, 9.732], [10.706, 10.671, 0.506], [1.836, 3.168, 3.61], [4.975, 3.788, 0.096], [2.751, 9.846, 6.66], [4.335, 3.327, 5.043], [7.989, 3.579, 0.12], [1.775, 9.452, 4.157], [10.937, 9.918, 8.668], [1.51, 6.104, 3.756], [1.479, 8.909, 10.793], [9.041, 1.944, 4.4], [3.302, 0.499, 10.523], [1.456, 1.878, 1.122], [2.427, 10.741, 1.89], [10.28, 3.178, 2.341], [8.296, 6.345, 0.654], [8.728, 1.119, 1.528], [10.977, 0.474, 3.069], [3.978, 0.014, 4.395], [10.902, 7.383, 1.81], [1.501, 4.635, 1.396], [4.185, 8.789, 10.903], [4.093, 1.967, 2.381], [6.317, 1.69, 4.063], [3.885, 4.766, 2.69]], "Si": [[10.236, 7.209, 5.498], [10.051, 10.183, 5.927], [3.535, 3.262, 3.475], [9.916, 3.308, 5.101], [3.155, 1.497, 8.999], [7.948, 9.985, 5.111], [6.724, 6.824, 4.363], [1.75, 3.799, 7.002], [10.901, 6.549, 3.328], [1.194, 7.459, 0.641], [8.816, 4.175, 6.91], [5.174, 4.831, 1.568], [8.197, 8.073, 7.658], [4.198, 7.109, 7.748], [0.976, 1.993, 8.396], [3.137, 9.948, 3.239], [1.331, 4.812, 10.728], [4.114, 7.784, 1.261], [10.994, 9.516, 10.302], [6.073, 3.255, 4.809], [3.932, 3.14, 6.762], [9.512, 4.584, 3.225], [8.495, 5.111, 10.452], [6.478, 3.535, 10.332], [5.073, 0.836, 3.327], [4.84, 7.811, 5.561], [0.969, 3.197, 2.106], [9.982, 4.748, 8.767], [10.985, 3.102, 10.099], [10.47, 8.569, 7.551], [8.231, 8.787, 9.796], [10.343, 0.384, 7.931], [3.526, 9.383, 8.146], [9.681, 1.619, 2.876], [9.011, 10.53, 0.924], [3.112, 0.378, 5.913], [6.434, 9.315, 6.716], [0.671, 10.803, 4.501], [5.717, 9.954, 2.149], [5.888, 5.527, 8.129], [7.654, 1.169, 5.028], [9.392, 7.677, 1.039], [2.496, 8.552, 5.49], [2.435, 5.639, 2.423], [1.41, 6.414, 5.509], [0.32, 6.624, 8.737], [8.511, 0.833, 9.391], [5.547, 10.557, 8.553], [7.61, 6.121, 6.54], [7.172, 2.569, 6.801], [5.735, 9.6, 10.752], [7.506, 8.876, 3.159], [1.137, 2.682, 5.112], [3.947, 3.692, 9.621], [6.662, 6.683, 0.062], [0.821, 0.302, 1.607], [2.906, 9.747, 10.306], [6.474, 1.704, 8.777], [9.075, 2.227, 0.132], [7.013, 4.754, 3.219], [3.063, 1.178, 1.161], [2.347, 5.702, 8.14]]}}, "run_times": ["melt and quenches on learned NEPs in LAMMPS, and an anneal on PET-MAD-S 1.6, 6 runs (100 atoms): 3,993 to 5,210 s each on 4 vCPUs (AMD EPYC).", "r²SCAN+rVV10 relaxation in VASP, 6 runs (100 atoms): 553 to 1,040 s each on 16 vCPUs (AMD EPYC, Intel Xeon).", "r²SCAN response to a field in VASP, 4 runs (100 atoms): 766 to 2,353 s each on 16 vCPUs (AMD EPYC, Intel Xeon).", "r²SCAN+rVV10 force constants in VASP, 4 runs (100 atoms): 355 to 595 s each on 16 vCPUs (AMD EPYC).", "r²SCAN+rVV10 elastic constants in VASP, 6 runs (100 atoms): 586 to 1,538 s each on 16 vCPUs (AMD EPYC, Intel Xeon).", "HSE06 levels in VASP, 4 runs (100 atoms): 106 to 159 s each on 16 vCPUs (AMD EPYC).", "r²SCAN optical spectrum in VASP, 4 runs (100 atoms): 337 to 503 s each on 16 vCPUs (AMD EPYC)."]}